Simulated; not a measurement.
{"formula": "Rb2CaSn2Se4", "space_group": "C2/m", "property": "Mössbauer parameters", "of": {"nucleus": "119Sn"}, "method": {"name": "r²SCAN+rVV10", "program": "dft", "known_error": "In our tests its isomer shifts missed 27 measured ones by 0.12 mm/s on average, and its splittings were typically a quarter off, and too large for tin(II)."}, "notes": ["The parameters are for atoms at rest. Velocities are for the γ ray of 23.87 keV. The splitting has the sign of eQVzz, for the excited level's tabulated quadrupole moment Q of −132 mb (Stone, IAEA, INDC(NDS)-0833, 2021).", "The isomer shift is against CaSnO₃ or SnO₂, from the density at the nucleus by a straight line that is fitted to the measured shifts of 27 sites. How well it ranks similar crystals hasn't been tested.", "Spin–orbit coupling is left out, which can move the gradients at and beside Sn. In our tests it moved some heavy elements' by next to nothing, and Bi's in Bi₂Se₃ by over half."], "caution": "The crystal's structure or ground state is in some doubt; see the notes after the results.", "values": {"sites": {"Sn": {"isomer_shift_mm_per_s": 2.83, "quadrupole_splitting_mm_per_s": 1.02, "Vzz_1e21_V_per_m2": -12.2, "asymmetry": 0.13, "Vzz_axis": "at 36° to its shortest bond (to Se)"}}}, "structure": {"cell": {"a": 17.512, "b": 4.166, "c": 8.73, "beta": 118.1}, "sites": [["Rb", "4i", 0.1149, 0, 0.545], ["Ca", "2a", 0, 0, 0], ["Sn", "4i", 0.3036, 0, 0.9471], ["Se", "4i", 0.1858, 0, 0.2506], ["Se", "4i", 0.462, 0, 0.2039]], "relaxed_in": "r²SCAN+rVV10", "starting_structure": "a calculated one from the Alexandria database"}, "ground_state": {"method": "r²SCAN+rVV10", "program": "dft", "energy_above_hull_meV_per_atom": 17, "magnetic_order": "none"}, "notes_on_the_results": {"notes": ["By Löwdin's projections, Sn's valence shell holds 1.64 s and 2.09 p electrons, of which the p orbital along the axis of Vzz holds 0.78 electrons, and the two across it 0.65 each on average. These counts move charge from anions to cations, so they compare only between sites with like neighbours, and to about 0.03 electron. In our tests an imbalance of under 0.2 electron followed the gradient poorly. In a few test crystals an s electron was worth about +3.6 mm/s of shift, and a p electron −0.4.", "The remaining notes are on the crystal's structure and ground state.", "At its size, the gap in r²SCAN+rVV10 is typically 20 to 40% too narrow, by our tests, and can be under half the real one."]}, "run_times": {"this_property": ["r²SCAN+rVV10 single point with electric field gradients (9 atoms, 135 k-points): 37 s on 4 vCPUs (Intel Xeon).", "r²SCAN+rVV10 single point (9 atoms, 135 k-points): 44 s on 4 vCPUs (Intel Xeon).", "Together these used 5.4 vCPU-minutes."]}}